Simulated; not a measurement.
{"formula": "Y2RhAuC", "space_group": "P4/mmm", "property": "optical response and colour of a metal", "method": {"name": "r²SCAN", "program": "dft", "known_error": "In our tests on 21 metals, its reflectance near 633 nm missed the measured one by 4 percentage points in the median, but by 19 to 28 in copper, TiN and AuAl₂, and in an earlier test by 38 in VN."}, "notes": ["The spectrum is that of independent particles, without local fields or spin–orbit coupling. The free electrons' damping isn't calculated, but taken as 0.1 eV. The transitions between bands are smeared by 0.1 eV, and their lifetimes, which would smooth peaks and dips, are left out.", "A reflectance is a flat surface's at normal incidence, and the colour is that of its mirror reflection in daylight. They and ε are means over polarisations. The film is free-standing and has that mean ε, and the sunlight is AM1.5G. The sphere is far smaller than the wavelength, and a value for a range is a mean over photon energy. The dip is the lowest clear local minimum from 390 to 750 nm, and its place is only rough.", "r²SCAN puts the filled d bands of Au too high, so any transitions from them begin too low, in a true metal by some tenths of an eV.", "The lowest plasmon is taken as the first energy at which ε₁ rises through zero with an ε₂ under 2, or under 5 if that zero is sharp. The strongest peak of energy loss can lie far higher. Over 8 eV ε₁ often grazes zero, so the plasmon can be many eV wide, and another zero could have counted. Its energy hasn't been tested against measurement."], "values": {"unscreened_plasma_energy_of_free_electrons_eV": 4.13, "least_unscreened_plasma_energy_over_polarisations_eV": 4.01, "polarisation_of_plasmon_and_onset": "none, as they are those of the mean ε", "lowest_plasmon_eV": 13.25, "interband_onset_eV": null, "reflectance_percent": {"450 nm": 50, "550 nm": 50, "633 nm": 45, "650 nm": 45}, "permittivity_at_633_nm": {"ε1": 1.9, "ε2": 14}, "dip_in_reflectance": {"wavelength_nm": 630, "reflectance_percent": 45}, "interband_ε2": {"0.5 eV": 49, "0.75 eV": 19, "1 eV": 16, "1.25 eV": 16, "1.5 eV": 16, "2 eV": 14, "3 eV": 8.8, "5 eV": 7.3}, "colour_CIELAB": {"L*": 75, "a*": -2, "b*": -1, "C*": 2}, "sunlight_absorbed_by_an_opaque_piece_percent": 46, "daylight_through_a_10_nm_film_percent": 29, "width_of_hyperbolic_range_eV": 0.0, "absorption_of_a_small_sphere_in_water_um2_per_um3": {"400 to 700 nm": 19, "700 to 1350 nm": 7.5}, "mean_interband_ε2_from_800_to_2500_nm": 20}, "structure": {"cell": {"a": 4.988, "c": 3.847}, "sites": [["Y", "2e", 0, 0.5, 0.5], ["Rh", "1a", 0, 0, 0], ["Au", "1c", 0.5, 0.5, 0], ["C", "1b", 0, 0, 0.5]], "relaxed_in": "r²SCAN", "starting_structure": "a calculated one from the Alexandria database"}, "ground_state": {"method": "r²SCAN", "program": "dft", "energy_above_hull_meV_per_atom": 14, "magnetic_order": "none"}, "notes_on_the_results": {"notes": ["The free electrons' plasma energy is 4.13 eV (4.0 across c and 4.4 along c). The mean ε₁ first rises through zero at 1.78 eV, but with an ε₂ of 14 that is too damped to count as a plasmon. The lowest zero that is sharp, or has little loss, is the plasmon at 13.25 eV. By axis, the lowest plasmons are: none under 8 eV (a zero at 0.97 eV is too damped) across c and 7.86 eV (a zero at 3.96 eV is too damped) along c.", "Up to 8 eV, the mean ε₂ of the transitions between bands has a local peak of 7.6 at 4.9 eV. It is already over 1 at 0.3 eV, the lowest energy that is looked at, so no onset is given. A clear window, in which it stays under 1 just above the plasmon, is looked for only where the plasmon lies under 5 eV.", "At 633 nm, by axis, ε is 4.1 + 12i across c and −2.3 + 16i along c. Depending on the polarisation, it reflects 41% across c and 53% along c, a contrast of 12 points.", "Between 0.5 and 5 eV, a small sphere of it in water absorbs with its most prominent peak at 3.64 eV, where its cross-section for each volume is 55 μm² per μm³ and ε is −1.9 + 4.2i for the polarisation that absorbs most. The sphere's plasmon needs ε₁ near −3.5 and a small ε₂.", "From 0.97 eV to 3.10 eV, ε₁ is negative for one polarisation and positive for another, and that is the widest of several such stretches. But to count as hyperbolic it has to be larger in size than ε₂ in both, and no such range is 0.05 eV wide. Within that stretch it comes nearest at 1.33 eV, where ε is 5.2 + 15i across c and −17 + 19i along c."]}, "run_times": {"this_property": ["r²SCAN single point with independent-particle optics (5 atoms, 576 k-points, 288-point k-mesh for the optics, 77 bands, k·p interpolation between the k-points): 42 s on 4 vCPUs (AMD EPYC)."]}}